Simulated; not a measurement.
{"formula": "Cd4TeSe3", "space_group": "P-43m", "property": "surface energy and band edges", "of": {"face": "(1 0 0)", "terminations": ["half a plane of Cd, with 2 Se at 1.50 Å beneath it as cut", "half a plane of Cd, with TeSe at 1.61 Å beneath it as cut"]}, "method": {"name": "r²SCAN+rVV10 on a slab, with HSE06 for the band edges that are marked so", "program": "dft", "known_error": "In our tests on ten faces, ionisation energies were on average 0.4 eV off in HSE06 and 0.8 in r²SCAN, and up to 1.1 and 1.7 too low (MgO), and seven faces' affinities 0.3 and 0.4 eV off on average, and up to 0.9 and 1.2; the surface energy is untested."}, "notes": ["The cut leaves half of one plane on each side, and a face that ends in a whole plane can have very different values.", "The cut breaks 7.8 Cd–Se (2.66 Å) and 2.6 Cd–Te (2.78 Å) bonds per nm², for the two new faces together.", "The slab's two sides differ, so its energy and stress are their means, and any pair of numbers is in the order of the terminations.", "The slab is bare and stoichiometric. A learned potential (PET-OMat) chose its cut and starting positions, from which r²SCAN+rVV10 relaxed it, with its middle held. A reconstruction may have been missed.", "The remaining notes are on the crystal's structure and ground state.", "Without spin–orbit coupling, a narrow gap in r²SCAN+rVV10 of a compound of Sb, Te, Hg or Tl can be too wide as well as too narrow.", "With spin–orbit coupling a gap in r²SCAN+rVV10 is usually too narrow, so it needn't be nearer the real one than the gap without."], "caution": "Some of these results are doubtful; see the notes after them.", "structure": {"cell": {"a": 6.206}, "sites": [["Cd", "4e", 0.2589, 0.2589, 0.2589], ["Te", "1a", 0, 0, 0], ["Se", "3c", 0, 0.5, 0.5]], "relaxed_in": "r²SCAN+rVV10", "starting_structure": "an ordered model of a disordered alloy, made by putting other elements into a structure from the Materials Project or the Crystallography Open Database and relaxing it with the learned potential PET-OMat", "slab": {"atoms": 32, "thickness_A": 24.8, "surface_cell": {"a": 6.21, "b": 6.21, "gamma": 90.0}}}, "values": {"mean_surface_energy_J_per_m2": 0.52, "ionisation_energy_eV": [5.61, 5.49], "electron_affinity_eV": [4.68, 4.56], "ionisation_energy_hse06_eV": [5.85, 5.74], "electron_affinity_hse06_eV": [4.45, 4.34], "mean_tensile_surface_stress_averaged_over_directions_N_per_m": 0.1, "outer_atoms_move_out_from_slab_middle_A": [{"Cd": -1.33}, {"Cd": -1.44}]}, "ground_state": {"method": "r²SCAN+rVV10", "program": "dft", "energy_above_hull_meV_per_atom": 11, "magnetic_order": "none"}, "notes_on_the_results": {"notes": ["Relaxing moves Cd atoms by up to 1.4 Å, so the values are of a face that has rearranged, and may no longer end as it was cut.", "The values leave out spin–orbit coupling, which takes the crystal's gap from 0.93 to 0.77 eV, and can move both band edges."]}, "run_times": {"this_property": ["The learned potential PET-OMat, first guess at the structure, which DFT may not use (8 atoms): 7 s on 4 vCPUs (Intel Xeon).", "The learned potential PET-OMat, screening and relaxations of candidate slabs, 3 runs (at most 128 atoms): from 56 s (1 face) to 4.7 min (9 faces) on 16 vCPUs (AMD EPYC), summing to 6.7 min.", "r²SCAN+rVV10 single point, 14 runs: from 23 s (24 atoms, 20 k-points, cell with vacuum) to 3.1 min (96 atoms, 9 k-points, cell with vacuum) on 16 vCPUs (AMD EPYC), summing to 17 min.", "r²SCAN+rVV10 single point, 5 runs: from 16 s (8 atoms, 160 k-points) to 46 s (24 atoms, 6 k-points, cell with vacuum) on 4 vCPUs (AMD EPYC), summing to 2.6 min.", "r²SCAN+rVV10 relaxation in a fixed cell, 8 runs (cell with vacuum): from 46 s (24 atoms, 16 k-points, 6 steps) to 3.5 min (96 atoms, 4 k-points, 6 steps) on 16 vCPUs (AMD EPYC), summing to 14 min.", "r²SCAN+rVV10 single point with band energies, 4 runs (cell with vacuum): from 55 s (32 atoms, 25 k-points, bands at 13 k-points) to 7.8 min (96 atoms, 9 k-points, bands at 12 k-points) on 16 vCPUs (AMD EPYC), summing to 14 min.", "r²SCAN+rVV10 single point with band energies, 2 runs (8 atoms, bands at 1 k-point): 8 s (54 k-points) and 9 s (5×5×5 k-mesh) on 4 vCPUs (AMD EPYC).", "HSE06 single point with band energies (8 atoms, 54 k-points, bands at 1 k-point): 27 s on 16 vCPUs (AMD EPYC).", "HSE06 single point, 3 runs (cell with vacuum): from 7.5 min (24 atoms, 6 k-points) to 46 min (32 atoms, 6 k-points) on 16 vCPUs (AMD EPYC), summing to 70 min.", "HSE06 single point, out of memory (64 atoms, 4 k-points, cell with vacuum): 47 s on 16 vCPUs (AMD EPYC).", "Together these used 33 vCPU-hours.", "These runs were for 4 cuts of its faces together."]}}